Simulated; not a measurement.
{"capacitor": "A film of wurtzite ZnO (0001), 8 cation planes thick, at the polar bulk's lattice, between Si-ended NiSi₂(111) electrodes", "model": "It's a periodic stack at 0 K, which starts as one domain with abrupt, coherent interfaces, though the search may move their outermost anions. One slab of the electrode joins the film's top to the next image's bottom, which shorts the capacitor. The cell's area is 36.1 Å², each plane has 4 of the film's cations, and the electrodes are strained onto it. Unless a change is named, the film starts stoichiometric, in whole bilayers. Polarisation is counted from the flat, layered form's, so it points to the metal-polar face.", "method": "Plane-wave PAW DFT in VASP 6.6.1 at 520 eV, with 4 irreducible k-points, Gaussian smearing of 0.15 eV and no spin. For each face the learned potential PET-MAD proposed structures, from a basin-hopping search of the registry and the outermost atoms' places, at one orientation of the electrode. Where it found several low ones, they were ranked by three DFT steps each, in a film of 6 cation planes whose middle was held as in the bulk. The whole stack's atoms and its third cell vector were then relaxed in r²SCAN+rVV10, with PET-MAD proposing the steps. Every other method is a single point on that structure. A barrier is the distance from the Fermi level to the film's band edge, extrapolated to its outermost cations along the straight line of the electrostatic potential at its middle's atoms, whose slope is the field. In a polar (001) fluorite that line is fitted with a tail from each face, which falls to 31% a plane, so its field is the one that the middle would have without the faces' distortions. r²SCAN+rVV10's edges are those of a crystal that repeats the film's middle, on a Γ-centred mesh and without spin–orbit coupling. Each other method's edges are those, moved by its difference from r²SCAN+rVV10 in the bulk. r²SCAN+rVV10, PBEsol, LDA and RPBE, whose gaps are too small, are each self-consistent in the whole stack. The values with HSE06's edges keep r²SCAN+rVV10's potential and Fermi level in the stack. The polarisation is the Berry phase of the crystal that repeats the middle, and the displacement field adds the electrons' response to the film's field, by PBEsol's optical permittivity. A layer's offset is null where it lacks a fifth or more of the bulk's anions. A contact is a pair within 1.2 times the sum of its covalent radii, and isn't a bond where anions lie between two metals.", "known_errors": "These ideal interfaces miss our marks against measured ones, which are rough, oxidised and full of defects. Our 52 barriers with HSE06's edges are a mean of 0.6 eV (28%) off, counting three that we couldn't calculate as wholly wrong, and their changes between electrodes 0.47 eV (94%), with 71% of signs right. In GaN the Fermi level always came out too near the valence band, by up to 1.2 eV. In our own tests, HSE06 in the whole stack differed from its edges alone by a mean of 0.15 eV, and by up to 0.7 (25%). An electrode twice as thick moved two stacks' barriers by up to 0.07 eV (3%), and Quantum ESPRESSO matched VASP's PBEsol barriers to a mean of 0.01 eV (under 1%). The barriers' changes on switching also miss our mark. Eight are a mean of 0.7 eV (130%) from measured ones, which is worse than guessing no change. SrRuO₃'s screening length on BaTiO₃ is 2.1 and 3.4 times two measured ones. An electrode twice as thick moved two stacks' changes by 0.05 eV (14 and 10%). Faces of nearly the same energy can have very different barriers, and the search can miss a lower one. Between HfO₂, Hf₀.₅Zr₀.₅O₂ and ZrO₂ on one electrode, beyond the usual shift between those films, 30% of the barriers differed by over 0.25 eV (14% of their mean), and the worst by 2.5 eV, which can reverse the change on switching. So such a difference may come from the face that was found, and not from the film or electrode.", "numerical_checks": "The relaxation took 10 DFT points, and left a largest force of 0.019 eV/Å. A single point with spin ended with no moment over 0.05 µB. A finer k-mesh moves PBEsol's barriers by up to 0.089 eV (12.5% of its gap), and the voltage across the film from 0.490 to 0.468 V (by 4%).", "doubts": ["Some of these results are doubtful; see the notes after them."], "the_film's_bulk": {"lattice": "stress-free", "atoms_in_its_cell": 4, "that_cell's_r²SCAN+rVV10_edges_A": [3.227, 3.227, 5.199], "angles_deg": [90.0, 90.0, 120.0], "gaps_eV": {"r²SCAN+rVV10": 1.19, "PBEsol": 0.71, "LDA": 0.76, "RPBE": 0.91, "HSE06": 2.55}, "the_polar_phase's_r²SCAN+rVV10_polarisation_across_the_film_uC_per_cm2": 85.2, "its_PBEsol_optical_permittivity": 4.97}, "the_electrodes": {"crystal": "fluorite-type NiSi₂", "face": "Si-ended NiSi₂(111)", "r²SCAN+rVV10_bulk_a_b_c_A": [5.373, 5.373, 5.373], "principal_strains_to_fit_the_film_percent": [-1.9, -1.9], "atomic_planes": 9, "atoms_in_its_first_plane": {"Si": 3}}, "on_switching": {"about": "The downward state is the upward one inverted. Each polarity has its own lowest interfaces, so these include any change in their bonding or registry, which a real electrode may not follow. The effective screening length is ε₀ times the barrier's change over the displacement field's, and is negative where that bonding outweighs the imperfect screening.", "either_electrode": {"electron_barrier_with_the_polarisation_pointing_away_less_towards_it_eV": {"r²SCAN+rVV10": -0.73, "PBEsol": -0.49, "LDA": -0.49, "RPBE": -0.58, "the_methods_agree_in_sign": "yes", "PBEsol_on_a_finer_k-mesh": -0.47}, "r²SCAN+rVV10_effective_screening_length_A": -0.036}}, "polarised_upwards": {"outcome": "It stays polar, with 102% of the bulk's polarisation across its middle.", "between_the_outermost_cation_planes_A": 18.27, "upward_field_in_the_film_MV_per_cm": {"r²SCAN+rVV10": 4.0, "PBEsol": 2.7, "LDA": 2.7, "RPBE": 3.2}, "r²SCAN+rVV10_in_the_middle": {"upward_polarisation_of_its_structure_at_no_field_uC_per_cm2": 87.2, "upward_displacement_field_uC_per_cm2": 88.9, "strain_across_the_film_percent": 0.2}, "r²SCAN+rVV10_cation_planes_from_the_bottom": {"height_A": [0.0, 2.58, 5.19, 7.8, 10.4, 13.0, 15.61, 18.27], "cations'_offset_above_their_layer's_anions_A": [0.6, 0.64, 0.65, 0.64, 0.64, 0.64, 0.64, 0.7], "that_offset_in_the_bulk_A": [0.63, 0.63, 0.63, 0.63, 0.63, 0.63, 0.63, 0.63], "states_at_the_Fermi_level_per_eV_and_cation": [0.0099, 0.0072, 0.007, 0.0054, 0.0038, 0.0029, 0.006, 0.048], "cations'_mean_Bader_charge_e": [1.25, 1.27, 1.26, 1.26, 1.27, 1.27, 1.27, 1.06]}, "r²SCAN+rVV10_interfaces": {"bottom": {"outermost_cations_to_the_electrode's_first_plane_A": 2.44, "that_plane's_buckling_A": 0.01, "outermost_non-metals'_heights_beyond_those_cations_A": {"O": [0.11, 0.76, 0.76, 0.77]}, "contacts_from_the_film_to_the_electrode": [{"pair": "O–Si", "per_nm2": 8.3, "shortest_and_mean_A": [1.78, 1.78]}], "Bader_charge_of_the_electrode's_nearer_half_e_per_nm2": 4.74, "outermost_non-metals'_mean_Bader_charges_e": {"O": -1.4}, "search": "PET-MAD relaxed 192 structures, and DFT tried 4. In J/m² over the chosen one they had 0.08, 0.06, 0.00, 0.13 in r²SCAN+rVV10, roughly, and -0.02, -0.00, 0.00, 0.04 on PET-MAD."}, "top": {"outermost_cations_to_the_electrode's_first_plane_A": 2.21, "that_plane's_buckling_A": 0.01, "outermost_non-metals'_heights_beyond_those_cations_A": {"O": [-0.74, -0.69, -0.68, -0.68]}, "contacts_from_the_film_to_the_electrode": [{"pair": "Zn–Si", "per_nm2": 8.3, "shortest_and_mean_A": [2.44, 2.45]}, {"pair": "Zn–Ni", "per_nm2": 2.8, "shortest_and_mean_A": [2.68, 2.68]}], "Bader_charge_of_the_electrode's_nearer_half_e_per_nm2": -0.94, "outermost_non-metals'_mean_Bader_charges_e": {"O": -1.25}, "search": "PET-MAD relaxed 192 structures, and DFT tried 4. In J/m² over the chosen one they had 0.15, 0.00, 0.02, 0.01 in r²SCAN+rVV10, roughly, and -0.14, 0.00, 0.01, 0.01 on PET-MAD."}}, "r²SCAN+rVV10_structure": {"formula": "Zn32O32Si18Ni9", "cell_A": [[6.455, 0.0, 0.0], [-3.227, 5.59, 0.0], [1.149, 1.896, 30.788]], "only_these_atoms_are_printed": "those from 0.7 Å inside the outermost cations' planes to 3.7 Å outside"}}, "notes_on_the_results": {"doubts": ["In this stack, in r²SCAN+rVV10 a band edge at a face is past the Fermi level, so carriers have spilled into the film. "]}, "run_times": ["r²SCAN+rVV10 relaxation of the film's bulk crystal in VASP (4 atoms): 208 s on 32 vCPUs (AMD EPYC).", "r²SCAN+rVV10, PBEsol, LDA, RPBE, TASK band edges of the film's bulk crystal in VASP (4 atoms): 60 s on 32 vCPUs (AMD EPYC).", "HSE06 band edges of the film's bulk crystal in VASP (4 atoms): 144 s on 32 vCPUs (AMD EPYC).", "r²SCAN+rVV10 Berry phases and PBEsol optical permittivity of the film's bulk crystal in VASP (4 atoms): 251 s on 32 vCPUs (AMD EPYC).", "r²SCAN+rVV10 relaxation of an electrode's bulk crystal in VASP (12 atoms): 1,356 s on 16 vCPUs (AMD EPYC).", "search for an interface's structure with the learned potential PET-MAD, 2 runs (59 atoms): 317 to 352 s each on 32 vCPUs (AMD EPYC).", "first relaxation of a capacitor with the learned potential PET-MAD, 8 runs (75 to 91 atoms): 13 to 16 s each on 8 vCPUs (AMD EPYC, Intel Xeon).", "r²SCAN+rVV10 relaxation of a capacitor in VASP, with steps from PET-MAD, 8 runs (75 to 91 atoms): 1,742 to 2,947 s each on 32 vCPUs (AMD EPYC, Intel Xeon).", "r²SCAN+rVV10 single point of a capacitor in VASP, with Bader charges by critic2 (91 atoms): 761 s on 32 vCPUs (AMD EPYC).", "PBEsol, LDA, RPBE single points of a capacitor in VASP (91 atoms): 1,084 s on 32 vCPUs (Intel Xeon).", "PBEsol single point of a capacitor in VASP (91 atoms): 848 s on 32 vCPUs (AMD EPYC).", "r²SCAN+rVV10 single point of a capacitor with spin in VASP (91 atoms): 1,291 s on 32 vCPUs (AMD EPYC).", "r²SCAN+rVV10 band edges and Berry phase of a crystal that repeats the film's middle in VASP (4 atoms): 31 s on 32 vCPUs (AMD EPYC)."]}